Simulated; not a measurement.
{"formula": "Li2Cu2US4", "space_group": "C2/m", "property": "orbital make-up of the electronic states", "method": {"name": "r²SCAN, with Löwdin's projections of the states", "program": "our DFT code", "known_error": "In our tests on 61 crystals, our DFT code and VASP agreed within 0.05 eV on a centre and 1 point on a share nine times in ten, but another choice of orbitals often changes a share by 10 to 60% of itself, and typically moves a centre by 0.1 eV, or by 0.3 for an early metal's d and 0.7 for a metal's p."}, "notes": ["Our DFT code projects the states on free atoms' orbitals, made orthogonal by Löwdin's method, and our own script averages over energy, so counts and shares are approximate.", "A shell's centre is the mean energy of the middle 80% of its filled states, over all its element's atoms, and its marks are the means around their 10% and 90% points. Its count includes its share of the bonds, so a formally empty shell has one too.", "Energies are from the valence-band top, and states are counted down to −12 eV, or −17 for U 6d and S 3p. A shell may have gaps between its marks, so its centre is a mean and needn't be a level. Weight in a distant band can pull a mark far out, and the centre too.", "In reality the 5f states of U are much changed by spin–orbit coupling and by correlation, which are left out, so their figures are only a rough guide.", "The shares of the highest filled and the lowest empty state are means over any states that are degenerate with them. Those within 0.3 eV can differ, since a flatter band nearby can outweigh that state.", "The rest of the states lies in shells that aren't named, such as most elements' outer s, or in no orbital, as between the atoms. Most metals' empty p shells aren't projected on, so their neighbours' counts and shares take in part of that weight.", "The d shell of U is wide enough to take in part of the neighbours' states, so its weight in the filled states can be too high.", "The remaining notes are on the crystal's structure and ground state.", "A partly filled 5f shell has several states in r²SCAN, and a calculation can end in one that is up to 0.1 eV per atom above the lowest, with another gap and another ranking of the magnetic orders.", "The ground state's moments on uranium are the spins alone, without the orbital moments that spin–orbit coupling brings. The real moments on uranium, and their order, may be quite different, or they may vanish.", "r²SCAN puts the filled 5f levels of uranium too high and the empty ones too low, so the real gap may be much wider than r²SCAN's.", "The ground state's two gaps alone don't show whether spin–orbit coupling has inverted the bands.", "With spin–orbit coupling a gap in r²SCAN is usually too narrow, unless the bands are inverted, so it needn't be nearer the real one than the gap without.", "r²SCAN can choose the wrong magnetic order, or give one to a crystal that really has none."], "values": {"filled_shells": {"Cu 3d": {"electrons_per_atom": 9.7, "centre_eV": -2.83, "lower_mark_eV": -4.6, "upper_mark_eV": -1.5}, "U 6d": {"electrons_per_atom": 2.5, "centre_eV": null, "lower_mark_eV": null, "upper_mark_eV": -2.0}, "U 5f": {"electrons_per_atom": 2.9, "centre_eV": -1.09, "lower_mark_eV": -3.5, "upper_mark_eV": -0.4}, "S 3p": {"electrons_per_atom": 4.8, "centre_eV": -3.96, "lower_mark_eV": -5.7, "upper_mark_eV": -1.6}}, "shares_within_0.3_eV_of_the_valence_band_top_percent": {"U 5f": 82, "S 3p": 10, "U 6d": 5, "Cu 3d": 1, "the rest": 2}, "shares_within_0.3_eV_of_the_conduction_band_bottom_percent": {"U 5f": 76, "S 3p": 13, "Cu 3d": 3, "U 6d": 3, "the rest": 5}, "shares_of_the_highest_filled_state_percent": {"U 5f": 87, "S 3p": 11, "Cu 3d": 1, "the rest": 1}, "shares_of_the_lowest_empty_state_percent": {"U 5f": 77, "S 3p": 13, "Cu 3d": 4, "the rest": 6}}, "structure": {"cell": {"a": 13.805, "b": 3.777, "c": 7.549, "beta": 121.14}, "sites": [["Li", "4i", 0.141, 0, 0.7241], ["Cu", "4i", 0.3234, 0, 0.6157], ["U", "2a", 0, 0, 0], ["S", "4i", 0.2269, 0, 0.2528], ["S", "4i", 0.4848, 0, 0.2451]], "relaxed_in": "r²SCAN", "starting_structure": "a calculated one from the Alexandria database"}, "ground_state": {"method": "r²SCAN", "program": "our DFT code", "energy_above_hull_meV_per_atom": 24, "magnetic_order": "antiferromagnetic"}, "notes_on_the_results": {"notes": ["Part of U 6d lies far down, among the s bands, which pull its lower mark down to −13.7 eV, and can pull its centre too, which comes out at −5.48 eV, so neither is given as a value."]}, "run_times": {"this_property": ["Our DFT code, r²SCAN single point with density of states (18 atoms, 96 k-points, 600-point k-mesh for the density of states, spin-polarised): 4.2 min on 16 vCPUs (Intel Xeon)."]}}